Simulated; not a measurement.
{"formula": "Eu9MgB20O41S2", "space_group": "P6_3/m", "property": "a calculation that gave no result", "of": "relaxed structure and ground state", "method": {"name": "optB88-vdW", "program": "VASP 6.6.1", "in_general": "The crystal is relaxed with density functional theory in VASP, a plane-wave PAW code, using optB88-vdW, a nonlocal van der Waals functional, with spin. DFT starts from a learned potential's guess (PET-MAD or PET-OMat) where that lies near the starting structure, and from the starting structure too where the guess goes far. A few collinear magnetic orders are tried wherever a moment survives, and the relaxation keeps the starting symmetry unless such an order lowers it. All this is at 0 K, for perfectly ordered crystals, without zero-point energy, spin–orbit coupling or a Hubbard U. VASP gives the energies, forces and stresses, and our own optimiser moves the atoms and the cell, with the stress corrected for the finite cutoff."}, "notes": ["Its times may leave out other runs that it had begun."], "structure": {"relaxed_in": null, "starting_structure": "a measured one from the Crystallography Open Database", "before_relaxation": {"space_group": "P6_3/m", "cell": {"a": 8.271, "c": 24.919}, "sites": [["Eu", "6h", 0.0898, 0.3155, 0.25], ["Eu", "12i", 0.1081, 0.7729, 0.6038], ["Mg", "2b", 0, 0, 0], ["B", "4f", "1/3", "2/3", 0.5313], ["B", "12i", 0.1357, 0.5019, 0.6999], ["B", "12i", 0.1386, 0.7328, 0.0377], ["B", "12i", 0.1447, 0.628, 0.1318], ["O", "4f", "1/3", "2/3", 0.5886], ["O", "6h", 0.4254, 0.3911, 0.25], ["O", "12i", 0.0259, 0.3968, 0.6538], ["O", "12i", 0.0858, 0.8592, 0.0527], ["O", "12i", 0.1127, 0.5926, 0.0728], ["O", "12i", 0.1796, 0.6971, 0.6939], ["O", "12i", 0.1845, 0.4806, 0.1484], ["O", "12i", 0.2042, 0.734, 0.5132], ["S", "4e", 0, 0, 0.1711]]}}, "notes_on_the_results": {"notes": ["It was stopped before it finished."]}, "run_times": {"this_calculation": ["The learned potential PET-OMat, first guess at the structure, which DFT may not use (146 atoms): 31 s on 4 vCPUs (AMD EPYC).", "VASP, optB88-vdW single point, 2 runs (146 atoms, 9 k-points, spin-polarised, light settings): 3.8 to 10 h each on 32 vCPUs (AMD EPYC).", "The learned potential PET-OMat, finite-difference Hessian to precondition DFT's relaxation, 2 runs (146 atoms): 44 to 46 s each on 4 vCPUs (AMD EPYC).", "VASP, optB88-vdW relaxation, unfinished, 2 runs (146 atoms, spin-polarised): 5.0 h (32 k-points) and 5.0 h (9 k-points) on 32 vCPUs.", "Together these used 760 vCPU-hours."]}}